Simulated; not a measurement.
{"formula": "RbZn(SO4)Cl", "space_group": "P2_1/c", "property": "band gap", "method": {"name": "HSE06, without phonons or spin–orbit coupling, but for the values that name the coupling", "program": "dft"}, "notes": ["HSE06's band edges were sought on its k-mesh, at points where the ground state's bands lie at or near their edges, and where its own levels pointed to a narrower gap. So a place that symmetry doesn't fix is usually taken from those bands, and is only rough.", "Coordinates of k are in the reciprocal axes of the conventional cell."], "values": {"band_gap_eV": 6.56, "gap_type": "indirect", "valence_top_at": "near k = (0.29, 0.25, 0.36)", "conduction_bottom_at": "Γ", "least_direct_gap_eV": 6.6, "least_direct_gap_at": "Γ", "band_gap_with_spin_orbit_eV": 6.56}, "structure": {"cell": {"a": 7.265, "b": 9.65, "c": 8.388, "beta": 95.95}, "sites": [["Rb", "4e", 0.138, 0.0783, 0.3033], ["Zn", "4e", 0.4058, 0.696, 0.457], ["S", "4e", 0.3974, 0.0712, 0.7347], ["Cl", "4e", 0.1252, 0.6835, 0.5289], ["O", "4e", 0.2147, 0.0575, 0.6496], ["O", "4e", 0.3888, 0.1683, 0.8729], ["O", "4e", 0.4757, 0.5641, 0.2955], ["O", "4e", 0.465, 0.6234, 0.8712]], "relaxed_in": "r²SCAN", "starting_structure": "a measured one from the Crystallography Open Database"}, "ground_state": {"method": "r²SCAN", "program": "dft", "energy_above_hull_meV_per_atom": 0, "band_gap_eV": 5.44, "magnetic_order": "none"}, "notes_on_the_results": {"notes": ["Spin–orbit coupling doesn't change the gap in r²SCAN on this structure, and so is taken not to change HSE06's."], "on_the_method": {"known_error": "In our tests on 19 crystals other than halides to which it gave over 6 eV, HSE06 missed the measured gap, mostly an edge of absorption, by 0.65 eV on average, and was usually too narrow."}}, "run_times": {"this_property": ["HSE06 single point with band energies (32 atoms, 12 k-points, bands at 7 k-points): 60 s on 16 vCPUs (AMD EPYC).", "r²SCAN+SOC single point with band energies (32 atoms, 16 k-points, with a search for the band edges over many further k-points): 41 s on 16 vCPUs (AMD EPYC).", "Together these used 27 vCPU-minutes.", "Of these, the runs added for a study of the band edges with spin–orbit coupling (methods run: r²SCAN+SOC) used 11 vCPU-minutes.", "A calculation may also rest on runs that weren't added for it."]}}